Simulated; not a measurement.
{"formula": "Ba9Sb3N2", "space_group": "P-3m1", "property": "plasma frequency and Fermi velocity", "method": {"name": "r²SCAN+rVV10", "program": "The DFT code and BoltzTraP2 26.3.1", "known_error": "In our tests on 28 metals, its plasma frequencies missed the measured ones by 13% in the median and were mostly too high, most of all in the magnets Fe and FeSn, at 1.7 and 2.6 times the measured."}, "notes": ["BoltzTraP2 interpolated the bands from 394 irreducible k-points. The sums over the Fermi surface are at 300 K, without spin–orbit coupling. The plasma frequency is Drude's, unscreened. All electrons are taken to have one mean free path λ, which isn't calculated. Correlations that make electrons heavier are left out.", "These are the figures of the magnetic order that is given, and can change much with that order.", "The remaining notes are on the crystal's structure and ground state.", "r²SCAN+rVV10 can give a metal moments that are too large, or that the real one lacks, and can choose the wrong order."], "structure": {"cell": {"a": 7.699, "c": 9.483}, "sites": [["Ba", "3e", 0.5, 0, 0], ["Ba", "6i", 0.1711, 0.8289, 0.3254], ["Sb", "1a", 0, 0, 0], ["Sb", "2d", "1/3", "2/3", 0.6672], ["N", "2d", "1/3", "2/3", 0.1819]], "relaxed_in": "r²SCAN+rVV10", "starting_structure": "a calculated one from the Alexandria database"}, "values": {"plasma_frequency_eV": 2.63, "rms_fermi_velocity_1e5_m_per_s": 4.4, "resistivity_times_mean_free_path_1e-16_ohm_m2": 32.4, "lowest_plasma_frequency_eV": 2.45, "highest_plasma_frequency_eV": 2.71, "resistivity_times_mean_free_path_along_best_axis_1e-16_ohm_m2": 29.9, "resistivity_times_mean_free_path_along_worst_axis_1e-16_ohm_m2": 38.9, "spin_polarisation_of_current_percent": 0}, "ground_state": {"method": "r²SCAN+rVV10", "program": "dft", "energy_above_hull_meV_per_atom": 61, "magnetic_order": "ferromagnetic"}, "notes_on_the_results": {"notes": ["The plasma frequency is 2.71 eV in the ab plane and 2.45 along c, with a root mean square of 2.63.", "The resistivity times λ is 29.9 × 10⁻¹⁶ Ω m² in the ab plane and 38.9 along c, with a harmonic mean of 32.4.", "The mean plasma frequency is 1.86 eV for the majority spin and 1.86 eV for the minority spin, which add in squares. In these sums the two spins have 0.25 and 0.23 states per eV and atom, with root-mean-square velocities of 4.32 and 4.50 × 10⁵ m/s. With one relaxation time, the current's spin polarisation is 0%."]}, "run_times": {"this_property": ["r²SCAN+rVV10 single point with band energies, 7 runs (14 atoms, 243 k-points, spin-polarised): from 26 s (bands at 24 k-points) to 2.2 min (bands at 394 k-points) on 16 vCPUs (Intel Xeon), summing to 9.2 min.", "BoltzTraP2, band interpolation and Boltzmann transport, 4 runs (14 atoms): from 3 s (15 bands, 24 irreducible k-points) to 5 s (16 bands, 394 irreducible k-points) on 4 vCPUs (AMD EPYC), summing to 16 s.", "Together these used 2.5 vCPU-hours."]}}